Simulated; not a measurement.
{"formula": "InSn(BF4)F2", "space_group": "C2", "property": "Mössbauer parameters", "of": {"nucleus": "119Sn"}, "method": {"name": "r²SCAN+rVV10", "program": "dft", "known_error": "In our tests its isomer shifts missed 27 measured ones by 0.12 mm/s on average, and its splittings were typically a quarter off, and too large for tin(II)."}, "notes": ["The parameters are for atoms at rest. Velocities are for the γ ray of 23.87 keV. The splitting has the sign of eQVzz, for the excited level's tabulated quadrupole moment Q of −132 mb (Stone, IAEA, INDC(NDS)-0833, 2021).", "The isomer shift is against CaSnO₃ or SnO₂, from the density at the nucleus by a straight line that is fitted to the measured shifts of 27 sites. How well it ranks similar crystals hasn't been tested.", "Spin–orbit coupling is left out, which can move the gradients at and beside In and Sn. In our tests it moved some heavy elements' by next to nothing, and Bi's in Bi₂Se₃ by over half.", "The remaining notes are on the crystal's structure and ground state.", "The gap of a halide in r²SCAN+rVV10 is typically 25 to 35% too narrow, by our tests."], "caution": "The crystal's structure or ground state is in some doubt; see the notes after the results.", "structure": {"cell": {"a": 6.733, "b": 13.036, "c": 5.359, "beta": 132.34}, "sites": [["In", "2a", 0, 0, 0], ["Sn", "2b", 0, 0.7475, 0.5], ["B", "2b", 0, 0.2587, 0.5], ["F", "4c", -0.0763, 0.3192, 0.2341], ["F", "4c", 0.2184, 0.6313, 0.8378], ["F", "4c", 0.2159, 0.195, 0.6059]], "relaxed_in": "r²SCAN+rVV10", "starting_structure": "a calculated one from the Alexandria database"}, "values": {"sites": {"Sn": {"isomer_shift_mm_per_s": 3.46, "quadrupole_splitting_mm_per_s": 2.6, "Vzz_1e21_V_per_m2": -29.7, "asymmetry": 0.6, "Vzz_axis": "along b"}}}, "ground_state": {"method": "r²SCAN+rVV10", "program": "dft", "energy_above_hull_meV_per_atom": 79, "magnetic_order": "none"}, "notes_on_the_results": {"notes": ["By Löwdin's projections, Sn's valence shell holds 1.75 s and 1.09 p electrons, of which the p orbital along the axis of Vzz holds 0.54 electrons, and the two across it 0.27 each on average. These counts move charge from anions to cations, so they compare only between sites with like neighbours, and to about 0.03 electron. In our tests such counts followed large changes of a gradient, but not always those of about 10%. In a few test crystals an s electron was worth about +3.6 mm/s of shift, and a p electron −0.4.", "The remaining notes are on the crystal's structure and ground state.", "The crystal's relaxation moved far from the starting structure."]}, "run_times": {"this_property": ["r²SCAN+rVV10 single point with electric field gradients (9 atoms, 216 k-points): 27 s on 4 vCPUs (AMD EPYC).", "r²SCAN+rVV10 single point (9 atoms, 216 k-points): 31 s on 4 vCPUs (AMD EPYC).", "Together these used 3.9 vCPU-minutes."]}}